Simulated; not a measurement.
{"formula": "Cu3Ge", "space_group": "Pm-3m", "property": "orbital make-up of the electronic states", "method": {"name": "r²SCAN, with Löwdin's projections of the states", "program": "our DFT code", "known_error": "In our tests on 61 crystals, our DFT code and VASP agreed within 0.05 eV on a centre and 1 point on a share nine times in ten, but another choice of orbitals often changes a share by 10 to 60% of itself, and typically moves a centre by 0.1 eV, or by 0.3 for an early metal's d and 0.7 for a metal's p."}, "notes": ["Our DFT code projects the states on free atoms' orbitals, made orthogonal by Löwdin's method, and our own script averages over energy, so counts and shares are approximate.", "A shell's centre is the mean energy of the middle 80% of its filled states, over all its element's atoms, and its marks are the means around their 10% and 90% points. Its count includes its share of the bonds, so a formally empty shell has one too.", "Energies are from the Fermi level, and states are counted down to −12 eV, or −17 for Ge 4s and Ge 4p. A shell may have gaps between its marks, so its centre is a mean and needn't be a level. Weight in a distant band can pull a mark far out, and the centre too.", "Densities of states are of both spins, and are converged to about 5%, except beside narrow peaks and in dips. Those at the Fermi level are averaged over about 0.1 eV, so beside a steep edge they take in its tail.", "The rest of the states lies in shells that aren't named, such as most elements' outer s, or in no orbital, as between the atoms. Most metals' empty p shells aren't projected on, so their neighbours' counts and shares take in part of that weight."], "structure": {"cell": {"a": 3.673}, "sites": [["Cu", "3c", 0, 0.5, 0.5], ["Ge", "1a", 0, 0, 0]], "relaxed_in": "r²SCAN", "starting_structure": "a calculated one from the Open Quantum Materials Database"}, "values": {"filled_shells": {"Cu 3d": {"electrons_per_atom": 9.7, "centre_eV": -3.43, "lower_mark_eV": -4.9, "upper_mark_eV": -2.2}, "Ge 4s": {"electrons_per_atom": 1.6, "centre_eV": -9.09, "lower_mark_eV": -11.6, "upper_mark_eV": -1.9}, "Ge 4p": {"electrons_per_atom": 3.4, "centre_eV": -4.29, "lower_mark_eV": -7.4, "upper_mark_eV": -0.6}}, "states_at_the_fermi_level_per_eV_per_atom": 0.3, "mean_states_per_eV_per_atom_in_ranges_from_the_fermi_level": {"−1.5 to 0 eV": 0.43, "−0.3 to 0 eV": 0.31, "0 to 0.3 eV": 0.29, "0 to 1.5 eV": 0.25}, "shares_at_the_fermi_level_percent": {"Ge 4p": 41, "Cu 3d": 28, "Ge 4s": 8, "the rest": 22}, "states_at_the_fermi_level_per_eV_per_atom_of_its_element": {"Cu 3d": 0.11, "Ge 4s": 0.092, "Ge 4p": 0.49}}, "ground_state": {"method": "r²SCAN", "program": "our DFT code", "energy_above_hull_meV_per_atom": 34, "magnetic_order": "none"}, "notes_on_the_results": {"notes": ["Within 1.5 eV of the Fermi level the density of states, per eV and atom and averaged over about 0.1 eV, is highest (0.65) at −1.35 eV. It stays above half of that from −1.58 to −0.38 eV, which reaches beyond those 1.5 eV. Within 1.5 eV of the Fermi level it is lowest (0.20) at the upper end of that range.", "The remaining notes are on the crystal's structure and ground state.", "Another structure of this formula, one from the Materials Project in space group Pmmn, lies 19 meV per atom below the crystal."]}, "run_times": {"this_property": ["Our DFT code, r²SCAN single point with density of states (4 atoms, 10×10×10 k-mesh, 18×18×18 k-mesh for the density of states): 11 s on 4 vCPUs (AMD EPYC)."]}}